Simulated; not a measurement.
{"formula": "Ti3Pd2Zn", "space_group": "P4mm", "property": "plasma frequency and Fermi velocity", "method": {"name": "r²SCAN", "program": "The DFT code and BoltzTraP2 26.3.1", "known_error": "In our tests on 28 metals, its plasma frequencies missed the measured ones by 13% in the median and were mostly too high, most of all in the magnets Fe and FeSn, at 1.7 and 2.6 times the measured."}, "notes": ["BoltzTraP2 interpolated the bands from 528 irreducible k-points. The sums over the Fermi surface are at 300 K, without spin–orbit coupling. The plasma frequency is Drude's, unscreened. All electrons are taken to have one mean free path λ, which isn't calculated. Correlations that make electrons heavier are left out.", "These are the figures of the magnetic order that is given, and can change much with that order.", "The remaining notes are on the crystal's structure and ground state.", "r²SCAN can give a metal moments that are too large, or that the real one lacks, and can choose the wrong order."], "caution": "The crystal's structure or ground state is in some doubt; see the notes after the results.", "structure": {"cell": {"a": 3.093, "c": 9.721}, "sites": [["Ti", "1a", 0, 0, 0], ["Ti", "1a", 0, 0, 0.3423], ["Ti", "1b", 0.5, 0.5, 0.5214], ["Pd", "1a", 0, 0, 0.6809], ["Pd", "1b", 0.5, 0.5, 0.1776], ["Zn", "1b", 0.5, 0.5, 0.8324]], "relaxed_in": "r²SCAN", "starting_structure": "a calculated one from the Open Quantum Materials Database"}, "values": {"plasma_frequency_eV": 3.44, "rms_fermi_velocity_1e5_m_per_s": 3.3, "resistivity_times_mean_free_path_1e-16_ohm_m2": 14.4, "lowest_plasma_frequency_eV": 2.79, "highest_plasma_frequency_eV": 3.72, "resistivity_times_mean_free_path_along_best_axis_1e-16_ohm_m2": 12.4, "resistivity_times_mean_free_path_along_worst_axis_1e-16_ohm_m2": 21.2, "spin_polarisation_of_current_percent": -14}, "ground_state": {"method": "r²SCAN", "program": "dft", "energy_above_hull_meV_per_atom": 30, "magnetic_order": "ferromagnetic", "kind_of_order_is_decided_in_this_method": false}, "notes_on_the_results": {"notes": ["The plasma frequency is 3.72 eV in the ab plane and 2.79 along c, with a root mean square of 3.44.", "The resistivity times λ is 12.4 × 10⁻¹⁶ Ω m² in the ab plane and 21.2 along c, with a harmonic mean of 14.4.", "The mean plasma frequency is 2.26 eV for the majority spin and 2.59 eV for the minority spin, which add in squares. In these sums the two spins have 0.35 and 0.29 states per eV and atom, with root-mean-square velocities of 2.92 and 3.71 × 10⁵ m/s. With one relaxation time, the current's spin polarisation is 14%, in favour of the minority spin.", "The remaining notes are on the crystal's structure and ground state.", "The magnetic order is undecided, since the lowest states are too close to rank with confidence."]}, "run_times": {"this_property": ["r²SCAN single point with band energies (6 atoms, 968 k-points, bands at 90 k-points, spin-polarised): 47 s on 4 vCPUs (AMD EPYC).", "r²SCAN single point with band energies, 4 runs (6 atoms, 968 k-points, spin-polarised): from 19 s (bands at 216 k-points) to 30 s (bands at 320 k-points) on 16 vCPUs (AMD EPYC), summing to 95 s.", "BoltzTraP2, band interpolation and Boltzmann transport, 3 runs (6 atoms): from 5 s (9 bands, 90 irreducible k-points) to 6 s (10 bands, 528 irreducible k-points) on 4 vCPUs (Intel Xeon), summing to 16 s.", "Together these used 30 vCPU-minutes."]}}